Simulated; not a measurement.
{"formula": "K2PdBr6", "space_group": "Fm-3m", "property": "refractive index and optical absorption", "method": {"name": "r²SCAN+rVV10 by independent particles, moved to HSE06's gap, without excitons, local fields, phonons or spin–orbit coupling", "program": "dft", "known_error": "In our tests on 54 crystals with direct gaps over 1.2 eV, it missed the refractive index measured below the gap by 3% on average, while Abbe numbers were about a quarter too high, and absorption near the edge was often only half the measured."}, "notes": ["The onsets share the error of HSE06's gap. In our tests on nine compounds of Pd, Pt or Ir without moments, none an oxide, fluoride or chloride, HSE06 missed the measured gap by 0.3 eV on average, either way."], "caution": "Some of these results are doubtful; see the notes after them.", "structure": {"cell": {"a": 10.183}, "sites": [["K", "8c", 0.25, 0.25, 0.25], ["Pd", "4a", 0, 0, 0], ["Br", "24e", 0.2432, 0, 0]], "relaxed_in": "r²SCAN+rVV10", "starting_structure": "a calculated one from the Materials Project"}, "values": {"refractive_index_at_long_wavelengths": 2.37, "electronic_permittivity": 5.62, "refractive_index_at_589_nm": 3.13, "abbe_number": null, "onset_of_direct_absorption_at_1_per_μm_eV": 1.84, "onset_above_band_gap_eV": 0.65, "onset_of_direct_absorption_at_10_per_μm_eV": 2.09, "direct_absorption_at_589_nm_per_μm": 10, "efficiency_of_an_ideal_solar_cell_0.5_μm_thick_by_direct_absorption_percent": 15.1}, "ground_state": {"method": "r²SCAN+rVV10", "program": "dft", "energy_above_hull_meV_per_atom": 0, "magnetic_order": "none"}, "notes_on_the_results": {"notes": ["Every transition is moved up by 0.70 eV, which makes the least direct gap 1.22 eV, as in HSE06. The band gap in HSE06 is 1.19 eV, and without phonons nothing is absorbed between the two.", "The transition across r²SCAN+rVV10's least direct gap, at X, is forbidden or nearly so: its Kane energy 2|p|²/m is under 0.01 eV. The first transition at that point whose mean Kane energy is 1 eV or more lies 0.64 eV higher.", "Direct absorption that is under 1 per μm, but can still matter in a thick piece, begins at the least direct gap of 1.22 eV.", "Up to 8 eV, the mean ε₂, smoothed by 0.1 eV, has peaks of 8.8 at 2.6 eV and 4.4 at 4.6 eV.", "Light of 589 nm lies above the direct gap, so the index there is the real part of a complex one, which we haven't tested and which can change fast with the wavelength. The index doesn't rise from 656 nm to 486, where it is 3.14 and 2.77, so it has no Abbe number.", "Sunlight (AM1.5G) offers 40.4 mA/cm² above the band gap of 1.19 eV, of which a film 500 nm thick on a mirror, with no reflection at its front, absorbs 18.8. With only the radiative loss of a perfect absorber with that gap, a film's efficiency would be 15.1%. That is as uncertain as the absorption near the edge.", "The shift exceeds the gap that it corrects, so the strength of the absorption near the edge is uncertain.", "Spin–orbit coupling, which is left out, narrows the band gap by 0.07 eV, and may move the onsets by as much.", "The remaining notes are on the crystal's structure and ground state.", "In r²SCAN+rVV10, a gap as narrow as this crystal's is often half the real one, or less."]}, "run_times": {"this_property": ["HSE06 single point (9 atoms, 4×4×4 k-mesh): 13 s on 16 vCPUs (AMD EPYC).", "r²SCAN+rVV10 single point with independent-particle optics (9 atoms, 5×5×5 k-mesh, 91 bands, k·p interpolation between the k-points): 34 s on 4 vCPUs (Intel Xeon).", "r²SCAN+rVV10 single point with independent-particle optics (9 atoms, 5×5×5 k-mesh, 1 k-point for the optics, 20 empty bands): 22 s on 4 vCPUs (Intel Xeon).", "Together these used 7.2 vCPU-minutes."]}}